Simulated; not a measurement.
{"formula": "KZr(HPO4)(PO4)", "space_group": "P2/c", "property": "point defect", "of": {"defect": "interstitial K"}, "method": {"name": "HSE06 supercell at one k-point, with the atoms held where r²SCAN left them after a search in PBEsol, and corrected for its size", "program": "VASP 6.6.1, with our DFT code for the band gap and the permittivities, and pydefect 0.10.1 for the correction"}, "notes": ["Charges from +1 to −1 were calculated, in a supercell of 104 atoms whose images lie 10.7 Å apart. There, at one mean-value k-point, away from Γ, VASP relaxed six defect structures with PBEsol, and then, with r²SCAN, the best at each charge that the defect held. A relaxation stops, often at its first step in the second functional, once it is predicted to gain under 4 meV more in the first or 8 meV in the second, and that gain is counted. One that runs out of steps may have up to 50 meV left. The size correction (after Kumagai and Oba) uses a static permittivity of 7.7 to 8.5 by axis.", "Only its likeliest places were calculated, so a lower one may have been missed. Only the nearest neighbours are listed, so longer bonds may be left out.", "The remaining notes are on the crystal's structure and ground state.", "The gap in r²SCAN is typically 20 to 30% too narrow, by our tests."], "caution": "Some of these results are doubtful; see the notes after them.", "structure": {"cell": {"a": 9.278, "b": 5.382, "c": 16.589, "beta": 114.28}, "sites": [["K", "2e", 0, 0.0244, 0.25], ["K", "2f", 0.5, 0.9381, 0.25], ["Zr", "4g", 0.2527, 0.2256, 0.4982], ["H", "4g", 0.2528, 0.4634, 0.2425], ["P", "4g", 0.1627, 0.2733, 0.111], ["P", "4g", 0.3347, 0.2747, 0.8847], ["O", "4g", 0.0126, 0.2408, 0.4098], ["O", "4g", 0.1942, 0.4925, 0.5698], ["O", "4g", 0.2263, 0.0418, 0.0839], ["O", "4g", 0.254, 0.296, 0.7846], ["O", "4g", 0.2548, 0.2913, 0.2142], ["O", "4g", 0.2639, 0.0554, 0.9161], ["O", "4g", 0.3126, 0.4857, 0.4285], ["O", "4g", 0.4874, 0.2223, 0.5865]], "relaxed_in": "r²SCAN", "starting_structure": "a calculated one from the Materials Project"}, "values": {"host_band_gap_eV": 6.18, "stable_charges": [1, 0], "further_charges_may_be_stable": true, "transition_levels": [{"charges": "+1/0", "above_valence_band_eV": null, "below_conduction_band_eV": null}]}, "ground_state": {"method": "r²SCAN", "program": "our DFT code", "energy_above_hull_meV_per_atom": 5, "magnetic_order": "none"}, "notes_on_the_results": {"notes": ["VASP then ran HSE06 on two of the defect's structures and on the perfect cell, with the atoms held. Those are the states that were stable in r²SCAN or might become so, and the hybrid hasn't tested any other charge. The valence-band top is the perfect cell's highest level, moved by r²SCAN's step from its k-point to the true top, and the gap of 6.2 eV is HSE06's by our DFT code.", "As the Fermi level rises through the gap, the defect's charge goes from +1 to 0. (+1/0) isn't settled: at a charge of 0, the study in r²SCAN, with self-interaction taken out, traps its electron, and the hybrid binds it less than that study does, and by under 0.6 eV if at all, on a structure from that study. It isn't known whether the defect can turn negative.", "Counting from the valence-band top, the study from r²SCAN's energies, in the same gap, has (+1/0) at 4.80 eV. That study's energy at a charge of 0 isn't plain r²SCAN's, whose self-interaction tends to spread a carrier. The trapped electron's energy is taken from its orbital, as calculated in the same structure without that carrier.", "At a charge of +1, it has 11 O at 2.69 to 3.27 Å, 1 H at 2.75 Å and 2 P at 3.03 to 3.11 Å.", "With self-interaction taken out, the study in r²SCAN traps an electron 1.37 eV from the conduction-band bottom, at a charge of 0. Methods can differ by half an eV or more on such a carrier, even on one structure.", "These further numbers aren't settled. A state at a charge of 0 isn't counted, since a carrier is bound less than in r²SCAN with its self-interaction taken out. If it is counted, then by HSE06's own states, at +1 and 0, (+1/0) lies 0.37 eV below the conduction-band bottom.", "No starting structure put a second electron into the first one's distortion, so a state with two may lie lower than any here, which would deepen its level or add one.", "HSE06 often makes so wide a gap too narrow, by a few tenths of an eV or, in the widest, by over 2 eV, so levels may lie further from one edge or both than is given, and one just inside the true gap may be missed."], "on_the_method": {"known_error": "This sort of defect wasn't checked systematically, but donors' levels deeper than 0.1 eV were 0.3 eV from measured ones on average, and anion vacancies' 0.5 eV."}}, "run_times": {"this_property": ["Our DFT code, r²SCAN single point (52 atoms, 12 k-points): 11 s on 16 vCPUs (AMD EPYC).", "Our DFT code, HSE06 single point with band energies (52 atoms, 8 k-points, bands at 3 k-points): 2.7 min on 32 vCPUs (AMD EPYC).", "Our DFT code, r²SCAN single point with band energies (52 atoms, 30 k-points, bands at 4 k-points): 17 s on 16 vCPUs (AMD EPYC).", "Our DFT code, r²SCAN DFPT Γ-point phonons, permittivity and Born charges with their ground state (52 atoms, 12 k-points, further k-points of its own for the field's response): 2.7 min on 16 vCPUs (AMD EPYC).", "pydefect, finite-size charge corrections, 15 runs: 2 to 3 s each on 4 vCPUs, summing to 37 s.", "Its runs, timed or not, include those on the perfect crystal, and the semilocal search for the defect's structures."]}}